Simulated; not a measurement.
{"material": "amorphous Hf₀.₆Si₀.₄O₁.₇₁N₀.₁₉ on 4H-SiC", "family": "amorphous insulators on GaN and silicon carbide", "design": {"channel": "4H-SiC", "host": "Hf", "guest": "Si", "share": 0.4, "nitrogen": 0.1}, "what": "one periodic stack of amorphous Hf₀.₆Si₀.₄O₁.₇₁N₀.₁₉ and 4H-SiC(0001), with two interfaces", "formula": "Hf21C120H24N8O70Si134", "method": "Quenched from the melt with the learned potential PET-MAD, and partly relaxed in r²SCAN with the channel's inner planes held. The barriers use this stack's line-up, HSE06 edges for the channel, and dielectric-dependent PBE0 edges for the vibrating glass. The channel is two mirrored halves, whose backs are capped with hydrogen and face each other across a gap.", "check_against_measurements": {"summary": "Barriers for holes were compared with 18 photoemission values from three groups, mostly of simple oxides on GaN. A change of insulator within one group's values was 0.63 eV off, against 1.03 eV for predicting no change, but among the metal oxides alone it was hardly better than predicting no change. Barriers for electrons failed the same check (1.6 eV off, no better than no change), and oxynitrides, the interface's own dipole and the other properties are unchecked.", "properties": {"barrier for holes": {"bar": "missed, with an error in a change of 0.63 eV, where 0.5 was allowed and predicting no change gives 1.03", "least_change_taken_as_resolved": "0.65 eV"}}, "failed": {"barrier for electrons": "an error in a change of 1.63 eV, against a bar of 0.50 and 1.60 for predicting no change"}}, "known_limit": "Against 12 measured cases on GaN and SiC, ten of this method's conduction edges were within about 0.8 eV, as often high as low. MgO's was about 3 eV too low, and that of an oxide of Al and Ti 1.5 eV too high. So a change in the barrier for electrons between insulators was no better than predicting none.", "caveats": ["By our own rule, a cell is partly crystallised if its cations' strongest Bragg peak is over half a perfect crystal's. Glassy ones have 0.15 to 0.4 of it, and some lie between.", "The hybrid's gaps of these glasses can miss those of real films by about 2 eV either way. Silica's is 9.9 eV against a measured 8.9 (Afanas'ev and Stesmans, 2000), and MgO's barriers on GaN are 2.3 eV for holes and 0.1 for electrons, against a measured 1.2 and 2.8 (Supardan and colleagues, 2019)."], "against_photoemission": "This very pair wasn't compared. In the check's HfO₂ on 4H-SiC, the insulator's conduction edge over the channel's valence edge is 0.23 eV above one group's measured value, and the barrier for holes is 0.57 eV above one group's measured value. Nitrogen moves the valence edge, and this design may miss by another amount.", "quench_ps": 13.8, "partly_crystallised": false, "strongest_bragg_peak_of_the_cations": 0.251, "barriers_ev": {"electrons": 1.255, "holes": 1.953}, "r2scan_gap_at_one_k_point_ev": 3.017, "largest_force_left_ev_angstrom": 0.075, "structure_from_learned_potential": {"lattice_angstrom": [[9.228, 5.328, 0.0], [-9.228, 5.328, 0.0], [0.0, 0.0, 44.609]], "sites_fractional": [["Si", 0.0011, 0.5017, 0.6151], ["Si", 0.167, 0.8345, 0.6136], ["Si", 0.9952, 0.9941, 0.6137], ["Si", 0.1617, 0.3347, 0.6147], ["Si", 0.3344, 0.6658, 0.6139], ["Si", 0.3323, 0.167, 0.6129], ["Si", 0.4961, 0.4963, 0.614], ["Si", 0.6686, 0.8316, 0.6148], ["Si", 0.497, 0.0011, 0.614], ["Si", 0.665, 0.3324, 0.6144], ["Si", 0.8292, 0.6598, 0.614], ["Si", 0.8298, 0.1644, 0.6174], ["C", 0.1681, 0.6676, 0.6004], ["C", 0.332, 0.9999, 0.5987], ["C", 0.1621, 0.166, 0.601], ["C", 0.3306, 0.498, 0.6], ["C", 0.5021, 0.8343, 0.6016], ["C", 0.4993, 0.3334, 0.5995], ["C", 0.6631, 0.6642, 0.6001], ["C", 0.8308, 0.9995, 0.6008], ["C", 0.6657, 0.1653, 0.6013], ["C", 0.8331, 0.4974, 0.6002], ["C", 0.9978, 0.8293, 0.6], ["C", 0.9948, 0.3312, 0.6013], ["Si", 0.1667, 0.6668, 0.558], ["Si", 0.3333, 0.0001, 0.5573], ["Si", 0.1656, 0.1667, 0.5581], ["Si", 0.3327, 0.4993, 0.5578], ["Si", 0.5008, 0.8337, 0.5582], ["Si", 0.5001, 0.3336, 0.5576], ["Si", 0.6659, 0.6664, 0.5579], ["Si", 0.8326, 0.0001, 0.5582], ["Si", 0.6668, 0.1665, 0.5584], ["Si", 0.8336, 0.4997, 0.5581], ["Si", 0.9997, 0.8324, 0.5578], ["Si", 0.9985, 0.3325, 0.5585], ["C", 0.1667, 0.5, 0.5439], ["C", 0.3333, 0.8333, 0.5439], ["C", 0.1667, 1.0, 0.5439], ["C", 0.3333, 0.3333, 0.5439], ["C", 0.5, 0.6667, 0.5439], ["C", 0.5, 0.1667, 0.5439], ["C", 0.6667, 0.5, 0.5439], ["C", 0.8333, 0.8333, 0.5439], ["C", 0.6667, 1.0, 0.5439], ["C", 0.8333, 0.3333, 0.5439], ["C", 0.0, 0.6667, 0.5439], ["C", 0.0, 0.1667, 0.5439], ["Si", 0.1667, 0.5, 0.5014], ["Si", 0.3333, 0.8333, 0.5014], ["Si", 0.1667, 1.0, 0.5014], ["Si", 0.3333, 0.3333, 0.5014], ["Si", 0.5, 0.6667, 0.5014], ["Si", 0.5, 0.1667, 0.5014], ["Si", 0.6667, 0.5, 0.5014], ["Si", 0.8333, 0.8333, 0.5014], ["Si", 0.6667, 1.0, 0.5014], ["Si", 0.8333, 0.3333, 0.5014], ["Si", 0.0, 0.6667, 0.5014], ["Si", 0.0, 0.1667, 0.5014], ["C", 0.1667, 0.6667, 0.4873], ["C", 0.3333, 0.0, 0.4873], ["C", 0.1667, 0.1667, 0.4873], ["C", 0.3333, 0.5, 0.4873], ["C", 0.5, 0.8333, 0.4873], ["C", 0.5, 0.3333, 0.4873], ["C", 0.6667, 0.6667, 0.4873], ["C", 0.8333, 0.0, 0.4873], ["C", 0.6667, 0.1667, 0.4873], ["C", 0.8333, 0.5, 0.4873], ["C", 0.0, 0.8333, 0.4873], ["C", 0.0, 0.3333, 0.4873], ["Si", 0.1667, 0.6667, 0.445], ["Si", 0.3333, 0.0, 0.445], ["Si", 0.1667, 0.1667, 0.445], ["Si", 0.3333, 0.5, 0.445], ["Si", 0.5, 0.8333, 0.445], ["Si", 0.5, 0.3333, 0.445], ["Si", 0.6667, 0.6667, 0.445], ["Si", 0.8333, 0.0, 0.445], ["Si", 0.6667, 0.1667, 0.445], ["Si", 0.8333, 0.5, 0.445], ["Si", 0.0, 0.8333, 0.445], ["Si", 0.0, 0.3333, 0.445], ["C", 1.0, 0.5, 0.431], ["C", 0.1667, 0.8333, 0.431], ["C", 0.0, 0.0, 0.431], ["C", 0.1667, 0.3333, 0.431], ["C", 0.3333, 0.6667, 0.431], ["C", 0.3333, 0.1667, 0.431], ["C", 0.5, 0.5, 0.431], ["C", 0.6667, 0.8333, 0.431], ["C", 0.5, 1.0, 0.431], ["C", 0.6667, 0.3333, 0.431], ["C", 0.8333, 0.6667, 0.431], ["C", 0.8333, 0.1667, 0.431], ["Si", 1.0, 0.5, 0.3885], ["Si", 0.1667, 0.8333, 0.3885], ["Si", 0.0, 0.0, 0.3885], ["Si", 0.1667, 0.3333, 0.3885], ["Si", 0.3333, 0.6667, 0.3885], ["Si", 0.3333, 0.1667, 0.3885], ["Si", 0.5, 0.5, 0.3885], ["Si", 0.6667, 0.8333, 0.3885], ["Si", 0.5, 1.0, 0.3885], ["Si", 0.6667, 0.3333, 0.3885], ["Si", 0.8333, 0.6667, 0.3885], ["Si", 0.8333, 0.1667, 0.3885], ["C", 0.1667, 0.6667, 0.3744], ["C", 0.3333, 0.0, 0.3744], ["C", 0.1667, 0.1667, 0.3744], ["C", 0.3333, 0.5, 0.3744], ["C", 0.5, 0.8333, 0.3744], ["C", 0.5, 0.3333, 0.3744], ["C", 0.6667, 0.6667, 0.3744], ["C", 0.8333, 0.0, 0.3744], ["C", 0.6667, 0.1667, 0.3744], ["C", 0.8333, 0.5, 0.3744], ["C", 0.0, 0.8333, 0.3744], ["C", 0.0, 0.3333, 0.3744], ["H", 0.1667, 0.6667, 0.3504], ["H", 0.3333, 0.0, 0.3504], ["H", 0.1667, 0.1667, 0.3504], ["H", 0.3333, 0.5, 0.3504], ["H", 0.5, 0.8333, 0.3504], ["H", 0.5, 0.3333, 0.3504], ["H", 0.6667, 0.6667, 0.3504], ["H", 0.8333, 0.0, 0.3504], ["H", 0.6667, 0.1667, 0.3504], ["H", 0.8333, 0.5, 0.3504], ["H", 0.0, 0.8333, 0.3504], ["H", 0.0, 0.3333, 0.3504], ["Si", 0.0022, 0.5045, 0.0018], ["Si", 0.1684, 0.8351, 0.0003], ["Si", 0.0019, 0.0053, 0.0016], ["Si", 0.1643, 0.339, 0.9971], ["Si", 0.3415, 0.6706, 0.9988], ["Si", 0.3347, 0.1751, 0.9978], ["Si", 0.5029, 0.5032, 0.9995], ["Si", 0.674, 0.8423, 0.9992], ["Si", 0.5012, 0.003, 0.9997], ["Si", 0.6697, 0.3349, 0.9991], ["Si", 0.8359, 0.6693, 0.0014], ["Si", 0.8327, 0.1687, 0.0021], ["C", 0.173, 0.6707, 0.014], ["C", 0.3336, 0.0051, 0.0123], ["C", 0.169, 0.1738, 0.0128], ["C", 0.3338, 0.5007, 0.013], ["C", 0.5046, 0.8379, 0.0136], ["C", 0.5029, 0.3362, 0.0129], ["C", 0.6693, 0.6714, 0.0135], ["C", 0.8356, 0.0038, 0.0154], ["C", 0.6654, 0.1682, 0.0147], ["C", 0.8336, 0.5014, 0.0149], ["C", 0.0031, 0.8372, 0.0146], ["C", 0.001, 0.3369, 0.014], ["Si", 0.1683, 0.6675, 0.0564], ["Si", 0.3331, 0.0011, 0.0558], ["Si", 0.1677, 0.1688, 0.0559], ["Si", 0.3329, 0.4997, 0.0557], ["Si", 0.5009, 0.834, 0.0561], ["Si", 0.5003, 0.3337, 0.0558], ["Si", 0.6668, 0.6675, 0.0562], ["Si", 0.8331, 0.0, 0.057], ["Si", 0.6662, 0.1669, 0.0566], ["Si", 0.8328, 0.4997, 0.0568], ["Si", 0.0007, 0.8339, 0.0568], ["Si", 0.0007, 0.3341, 0.0565], ["C", 0.1667, 0.5, 0.0704], ["C", 0.3333, 0.8333, 0.0704], ["C", 0.1667, 1.0, 0.0704], ["C", 0.3333, 0.3333, 0.0704], ["C", 0.5, 0.6667, 0.0704], ["C", 0.5, 0.1667, 0.0704], ["C", 0.6667, 0.5, 0.0704], ["C", 0.8333, 0.8333, 0.0704], ["C", 0.6667, 1.0, 0.0704], ["C", 0.8333, 0.3333, 0.0704], ["C", 0.0, 0.6667, 0.0704], ["C", 0.0, 0.1667, 0.0704], ["Si", 0.1667, 0.5, 0.1129], ["Si", 0.3333, 0.8333, 0.1129], ["Si", 0.1667, 1.0, 0.1129], ["Si", 0.3333, 0.3333, 0.1129], ["Si", 0.5, 0.6667, 0.1129], ["Si", 0.5, 0.1667, 0.1129], ["Si", 0.6667, 0.5, 0.1129], ["Si", 0.8333, 0.8333, 0.1129], ["Si", 0.6667, 1.0, 0.1129], ["Si", 0.8333, 0.3333, 0.1129], ["Si", 0.0, 0.6667, 0.1129], ["Si", 0.0, 0.1667, 0.1129], ["C", 0.1667, 0.6667, 0.127], ["C", 0.3333, 0.0, 0.127], ["C", 0.1667, 0.1667, 0.127], ["C", 0.3333, 0.5, 0.127], ["C", 0.5, 0.8333, 0.127], ["C", 0.5, 0.3333, 0.127], ["C", 0.6667, 0.6667, 0.127], ["C", 0.8333, 0.0, 0.127], ["C", 0.6667, 0.1667, 0.127], ["C", 0.8333, 0.5, 0.127], ["C", 0.0, 0.8333, 0.127], ["C", 0.0, 0.3333, 0.127], ["Si", 0.1667, 0.6667, 0.1693], ["Si", 0.3333, 0.0, 0.1693], ["Si", 0.1667, 0.1667, 0.1693], ["Si", 0.3333, 0.5, 0.1693], ["Si", 0.5, 0.8333, 0.1693], ["Si", 0.5, 0.3333, 0.1693], ["Si", 0.6667, 0.6667, 0.1693], ["Si", 0.8333, 0.0, 0.1693], ["Si", 0.6667, 0.1667, 0.1693], ["Si", 0.8333, 0.5, 0.1693], ["Si", 0.0, 0.8333, 0.1693], ["Si", 0.0, 0.3333, 0.1693], ["C", 1.0, 0.5, 0.1833], ["C", 0.1667, 0.8333, 0.1833], ["C", 0.0, 0.0, 0.1833], ["C", 0.1667, 0.3333, 0.1833], ["C", 0.3333, 0.6667, 0.1833], ["C", 0.3333, 0.1667, 0.1833], ["C", 0.5, 0.5, 0.1833], ["C", 0.6667, 0.8333, 0.1833], ["C", 0.5, 1.0, 0.1833], ["C", 0.6667, 0.3333, 0.1833], ["C", 0.8333, 0.6667, 0.1833], ["C", 0.8333, 0.1667, 0.1833], ["Si", 1.0, 0.5, 0.2258], ["Si", 0.1667, 0.8333, 0.2258], ["Si", 0.0, 0.0, 0.2258], ["Si", 0.1667, 0.3333, 0.2258], ["Si", 0.3333, 0.6667, 0.2258], ["Si", 0.3333, 0.1667, 0.2258], ["Si", 0.5, 0.5, 0.2258], ["Si", 0.6667, 0.8333, 0.2258], ["Si", 0.5, 1.0, 0.2258], ["Si", 0.6667, 0.3333, 0.2258], ["Si", 0.8333, 0.6667, 0.2258], ["Si", 0.8333, 0.1667, 0.2258], ["C", 0.1667, 0.6667, 0.2399], ["C", 0.3333, 0.0, 0.2399], ["C", 0.1667, 0.1667, 0.2399], ["C", 0.3333, 0.5, 0.2399], ["C", 0.5, 0.8333, 0.2399], ["C", 0.5, 0.3333, 0.2399], ["C", 0.6667, 0.6667, 0.2399], ["C", 0.8333, 0.0, 0.2399], ["C", 0.6667, 0.1667, 0.2399], ["C", 0.8333, 0.5, 0.2399], ["C", 0.0, 0.8333, 0.2399], ["C", 0.0, 0.3333, 0.2399], ["H", 0.1667, 0.6667, 0.2639], ["H", 0.3333, 0.0, 0.2639], ["H", 0.1667, 0.1667, 0.2639], ["H", 0.3333, 0.5, 0.2639], ["H", 0.5, 0.8333, 0.2639], ["H", 0.5, 0.3333, 0.2639], ["H", 0.6667, 0.6667, 0.2639], ["H", 0.8333, 0.0, 0.2639], ["H", 0.6667, 0.1667, 0.2639], ["H", 0.8333, 0.5, 0.2639], ["H", 0.0, 0.8333, 0.2639], ["H", 0.0, 0.3333, 0.2639], ["O", 0.3679, 0.6782, 0.9624], ["O", 0.2699, 0.7949, 0.8807], ["Si", 0.9993, 0.6658, 0.9515], ["Hf", 0.6528, 0.4782, 0.6787], ["O", 0.4383, 0.0806, 0.7597], ["N", 0.383, 0.2189, 0.8026], ["Si", 0.2344, 0.4774, 0.7896], ["O", 0.574, 0.9119, 0.7039], ["Hf", 0.2148, 0.215, 0.8306], ["Hf", 0.7566, 0.1067, 0.6977], ["Hf", 0.6314, 0.7595, 0.8512], ["O", 0.977, 0.7072, 0.8199], ["Si", 0.5358, 0.746, 0.7795], ["O", 0.2103, 0.132, 0.7505], ["O", 0.561, 0.0992, 0.8103], ["N", 0.6924, 0.8536, 0.9599], ["O", 0.8592, 0.6701, 0.9648], ["O", 0.4758, 0.3295, 0.911], ["O", 0.1503, 0.812, 0.9628], ["O", 0.5747, 0.6111, 0.8949], ["O", 0.1344, 0.1312, 0.6978], ["Hf", 0.0831, 0.3278, 0.9178], ["O", 0.4557, 0.7757, 0.9086], ["O", 0.8207, 0.1983, 0.8312], ["Hf", 0.293, 0.2966, 0.6788], ["Hf", 0.1137, 0.9611, 0.7199], ["Hf", 0.8496, 0.4102, 0.7393], ["O", 0.1821, 0.1961, 0.9111], ["O", 0.2996, 0.0377, 0.914], ["O", 0.9936, 0.652, 0.9162], ["O", 0.9059, 0.6107, 0.7613], ["N", 0.3325, 0.1591, 0.6508], ["O", 0.9642, 0.902, 0.753], ["Hf", 0.5668, 0.4258, 0.8125], ["Si", 0.3254, 0.1941, 0.9246], ["Hf", 0.4887, 0.7, 0.6859], ["O", 0.7023, 0.2386, 0.7145], ["O", 0.8265, 0.1623, 0.9658], ["O", 0.9911, 0.5892, 0.8622], ["Si", 0.8403, 0.814, 0.6658], ["O", 0.5891, 0.4421, 0.7672], ["Hf", 0.9965, 0.0024, 0.8864], ["N", 0.9067, 0.3658, 0.9087], ["O", 0.4885, 0.4865, 0.6513], ["O", 0.1776, 0.0413, 0.8588], ["O", 0.4587, 0.827, 0.7644], ["O", 0.6841, 0.8227, 0.6539], ["N", 0.748, 0.5028, 0.88], ["Si", 0.8596, 0.6354, 0.851], ["O", 0.5089, 0.5147, 0.963], ["O", 0.6125, 0.8168, 0.8112], ["O", 0.2347, 0.4046, 0.8215], ["Si", 0.4021, 0.0642, 0.7978], ["O", 0.6349, 0.6503, 0.7015], ["O", 0.8717, 0.8594, 0.9172], ["O", 0.9037, 0.101, 0.9184], ["O", 0.8214, 0.1539, 0.6542], ["O", 0.1845, 0.8315, 0.7436], ["Si", 0.9127, 0.1197, 0.8372], ["O", 0.9927, 0.01, 0.9652], ["Hf", 0.1521, 0.842, 0.8502], ["O", 0.6785, 0.3266, 0.9625], ["O", 0.3055, 0.7132, 0.7043], ["N", 0.813, 0.6559, 0.6521], ["O", 0.0229, 0.5148, 0.6512], ["Si", 0.7259, 0.2378, 0.8087], ["Hf", 0.5307, 0.6756, 0.9379], ["O", 0.9458, 0.8029, 0.8665], ["O", 0.4969, 0.0045, 0.9629], ["O", 0.8828, 0.1144, 0.7303], ["Si", 0.905, 0.5101, 0.8938], ["Si", 0.3288, 0.677, 0.8834], ["O", 0.157, 0.3482, 0.7651], ["O", 0.9662, 0.9627, 0.6499], ["O", 0.7107, 0.6339, 0.8337], ["O", 0.4689, 0.3935, 0.8546], ["Hf", 0.4279, 0.2607, 0.7499], ["O", 0.7796, 0.5228, 0.7139], ["O", 0.3333, 0.1921, 0.9612], ["O", 0.4758, 0.0021, 0.651], ["O", 0.3251, 0.4908, 0.6973], ["O", 0.4635, 0.3295, 0.7069], ["O", 0.4205, 0.6851, 0.8543], ["O", 0.3205, 0.0003, 0.6995], ["O", 0.0027, 0.5247, 0.9652], ["Hf", 0.4081, 0.9372, 0.9227], ["O", 0.0411, 0.1994, 0.8635], ["O", 0.6652, 0.3415, 0.6506], ["O", 0.9061, 0.8343, 0.7], ["O", 0.16, 0.5791, 0.7882], ["O", 0.4116, 0.5747, 0.7839], ["Hf", 0.0233, 0.1329, 0.7622], ["O", 0.6597, 0.748, 0.7589], ["Si", 0.8571, 0.9612, 0.9424], ["Hf", 0.157, 0.5212, 0.6832], ["Hf", 0.7904, 0.7001, 0.7382], ["O", 0.5864, 0.0848, 0.9064], ["O", 0.7136, 0.3761, 0.8209], ["Hf", 0.0994, 0.7241, 0.7833], ["O", 0.8135, 0.9646, 0.8571], ["O", 0.1894, 0.8594, 0.6505], ["O", 0.2244, 0.5178, 0.8975], ["O", 0.1642, 0.349, 0.6518], ["O", 0.1476, 0.348, 0.9603], ["O", 0.0165, 0.4418, 0.7158], ["O", 0.8011, 0.2835, 0.7762], ["Hf", 0.3917, 0.8909, 0.73], ["Hf", 0.7374, 0.2219, 0.9341], ["N", 0.2594, 0.9064, 0.8097], ["Si", 0.3326, 0.0095, 0.663], ["Si", 0.5678, 0.4543, 0.8858], ["N", 0.0114, 0.1098, 0.8084], ["O", 0.3468, 0.6639, 0.6505]]}, "structure_after_r2scan": {"lattice_angstrom": [[9.228, 5.328, 0.0], [-9.228, 5.328, 0.0], [0.0, 0.0, 44.609]], "sites_fractional": [["Si", 0.0013, 0.5001, 0.6151], ["Si", 0.1673, 0.8333, 0.6135], ["Si", 0.9951, 0.9925, 0.6137], ["Si", 0.1614, 0.3325, 0.6146], ["Si", 0.3341, 0.664, 0.614], ["Si", 0.3333, 0.1656, 0.613], ["Si", 0.4961, 0.4952, 0.6139], ["Si", 0.669, 0.8302, 0.6148], ["Si", 0.4975, 0.9997, 0.614], ["Si", 0.6658, 0.331, 0.6141], ["Si", 0.8292, 0.6582, 0.614], ["Si", 0.8297, 0.1626, 0.6171], ["C", 0.1682, 0.6666, 0.6005], ["C", 0.3326, 0.9986, 0.5987], ["C", 0.1627, 0.1644, 0.6013], ["C", 0.3305, 0.4965, 0.6], ["C", 0.5022, 0.833, 0.6018], ["C", 0.4997, 0.3324, 0.5995], ["C", 0.6633, 0.6632, 0.6001], ["C", 0.8314, 0.9983, 0.6008], ["C", 0.6657, 0.1639, 0.6011], ["C", 0.8337, 0.4963, 0.6002], ["C", 0.9982, 0.8281, 0.6], ["C", 0.9952, 0.3298, 0.6013], ["Si", 0.1668, 0.6666, 0.5581], ["Si", 0.3334, 0.9999, 0.5573], ["Si", 0.1655, 0.1662, 0.5582], ["Si", 0.3327, 0.4991, 0.5578], ["Si", 0.5009, 0.8334, 0.5583], ["Si", 0.5002, 0.3334, 0.5577], ["Si", 0.6658, 0.666, 0.5579], ["Si", 0.8326, 0.9999, 0.5582], ["Si", 0.6668, 0.1663, 0.5584], ["Si", 0.8337, 0.4994, 0.558], ["Si", 0.9997, 0.8321, 0.5578], ["Si", 0.9985, 0.3322, 0.5585], ["C", 0.1667, 0.5, 0.5439], ["C", 0.3333, 0.8333, 0.5439], ["C", 0.1667, 1.0, 0.5439], ["C", 0.3333, 0.3333, 0.5439], ["C", 0.5, 0.6667, 0.5439], ["C", 0.5, 0.1667, 0.5439], ["C", 0.6667, 0.5, 0.5439], ["C", 0.8333, 0.8333, 0.5439], ["C", 0.6667, 1.0, 0.5439], ["C", 0.8333, 0.3333, 0.5439], ["C", 0.0, 0.6667, 0.5439], ["C", 0.0, 0.1667, 0.5439], ["Si", 0.1667, 0.5, 0.5014], ["Si", 0.3333, 0.8333, 0.5014], ["Si", 0.1667, 1.0, 0.5014], ["Si", 0.3333, 0.3333, 0.5014], ["Si", 0.5, 0.6667, 0.5014], ["Si", 0.5, 0.1667, 0.5014], ["Si", 0.6667, 0.5, 0.5014], ["Si", 0.8333, 0.8333, 0.5014], ["Si", 0.6667, 1.0, 0.5014], ["Si", 0.8333, 0.3333, 0.5014], ["Si", 0.0, 0.6667, 0.5014], ["Si", 0.0, 0.1667, 0.5014], ["C", 0.1667, 0.6667, 0.4873], ["C", 0.3333, 0.0, 0.4873], ["C", 0.1667, 0.1667, 0.4873], ["C", 0.3333, 0.5, 0.4873], ["C", 0.5, 0.8333, 0.4873], ["C", 0.5, 0.3333, 0.4873], ["C", 0.6667, 0.6667, 0.4873], ["C", 0.8333, 0.0, 0.4873], ["C", 0.6667, 0.1667, 0.4873], ["C", 0.8333, 0.5, 0.4873], ["C", 0.0, 0.8333, 0.4873], ["C", 0.0, 0.3333, 0.4873], ["Si", 0.1667, 0.6667, 0.445], ["Si", 0.3333, 0.0, 0.445], ["Si", 0.1667, 0.1667, 0.445], ["Si", 0.3333, 0.5, 0.445], ["Si", 0.5, 0.8333, 0.445], ["Si", 0.5, 0.3333, 0.445], ["Si", 0.6667, 0.6667, 0.445], ["Si", 0.8333, 0.0, 0.445], ["Si", 0.6667, 0.1667, 0.445], ["Si", 0.8333, 0.5, 0.445], ["Si", 0.0, 0.8333, 0.445], ["Si", 0.0, 0.3333, 0.445], ["C", 1.0, 0.5, 0.431], ["C", 0.1667, 0.8333, 0.431], ["C", 0.0, 0.0, 0.431], ["C", 0.1667, 0.3333, 0.431], ["C", 0.3333, 0.6667, 0.431], ["C", 0.3333, 0.1667, 0.431], ["C", 0.5, 0.5, 0.431], ["C", 0.6667, 0.8333, 0.431], ["C", 0.5, 1.0, 0.431], ["C", 0.6667, 0.3333, 0.431], ["C", 0.8333, 0.6667, 0.431], ["C", 0.8333, 0.1667, 0.431], ["Si", 1.0, 0.5, 0.3885], ["Si", 0.1667, 0.8333, 0.3885], ["Si", 0.0, 0.0, 0.3885], ["Si", 0.1667, 0.3333, 0.3885], ["Si", 0.3333, 0.6667, 0.3885], ["Si", 0.3333, 0.1667, 0.3885], ["Si", 0.5, 0.5, 0.3885], ["Si", 0.6667, 0.8333, 0.3885], ["Si", 0.5, 1.0, 0.3885], ["Si", 0.6667, 0.3333, 0.3885], ["Si", 0.8333, 0.6667, 0.3885], ["Si", 0.8333, 0.1667, 0.3885], ["C", 0.1667, 0.6667, 0.3744], ["C", 0.3333, 0.0, 0.3744], ["C", 0.1667, 0.1667, 0.3744], ["C", 0.3333, 0.5, 0.3744], ["C", 0.5, 0.8333, 0.3744], ["C", 0.5, 0.3333, 0.3744], ["C", 0.6667, 0.6667, 0.3744], ["C", 0.8333, 0.0, 0.3744], ["C", 0.6667, 0.1667, 0.3744], ["C", 0.8333, 0.5, 0.3744], ["C", 0.0, 0.8333, 0.3744], ["C", 0.0, 0.3333, 0.3744], ["H", 0.1667, 0.6667, 0.3504], ["H", 0.3333, 0.0, 0.3504], ["H", 0.1667, 0.1667, 0.3504], ["H", 0.3333, 0.5, 0.3504], ["H", 0.5, 0.8333, 0.3504], ["H", 0.5, 0.3333, 0.3504], ["H", 0.6667, 0.6667, 0.3504], ["H", 0.8333, 0.0, 0.3504], ["H", 0.6667, 0.1667, 0.3504], ["H", 0.8333, 0.5, 0.3504], ["H", 0.0, 0.8333, 0.3504], ["H", 0.0, 0.3333, 0.3504], ["Si", 0.0012, 0.5027, 0.0019], ["Si", 0.1666, 0.8328, 0.0003], ["Si", 0.0003, 0.0026, 0.0015], ["Si", 0.1636, 0.3366, 0.9977], ["Si", 0.3401, 0.6691, 0.9988], ["Si", 0.3329, 0.1722, 0.998], ["Si", 0.5012, 0.5009, 0.9997], ["Si", 0.6721, 0.8396, 0.9995], ["Si", 0.5006, 0.0019, 0.9996], ["Si", 0.6686, 0.3337, 0.9994], ["Si", 0.8351, 0.6673, 0.0016], ["Si", 0.8325, 0.1677, 0.0019], ["C", 0.1721, 0.6691, 0.0141], ["C", 0.3326, 0.003, 0.0122], ["C", 0.1677, 0.1712, 0.0129], ["C", 0.3329, 0.4996, 0.0131], ["C", 0.5032, 0.8367, 0.0136], ["C", 0.5012, 0.3343, 0.0129], ["C", 0.6682, 0.6692, 0.0136], ["C", 0.8349, 0.0025, 0.0153], ["C", 0.6652, 0.167, 0.0146], ["C", 0.8327, 0.4999, 0.0151], ["C", 0.0021, 0.8357, 0.0147], ["C", 0.0001, 0.3354, 0.0141], ["Si", 0.1683, 0.6672, 0.0564], ["Si", 0.3329, 0.0006, 0.0558], ["Si", 0.1673, 0.1681, 0.0558], ["Si", 0.3326, 0.4994, 0.0558], ["Si", 0.5008, 0.8339, 0.056], ["Si", 0.5001, 0.3333, 0.0558], ["Si", 0.6668, 0.6671, 0.0562], ["Si", 0.8329, 0.9998, 0.0569], ["Si", 0.666, 0.1665, 0.0566], ["Si", 0.8325, 0.4993, 0.0568], ["Si", 0.0005, 0.8337, 0.0567], ["Si", 0.0004, 0.3337, 0.0565], ["C", 0.1667, 0.5, 0.0704], ["C", 0.3333, 0.8333, 0.0704], ["C", 0.1667, 1.0, 0.0704], ["C", 0.3333, 0.3333, 0.0704], ["C", 0.5, 0.6667, 0.0704], ["C", 0.5, 0.1667, 0.0704], ["C", 0.6667, 0.5, 0.0704], ["C", 0.8333, 0.8333, 0.0704], ["C", 0.6667, 1.0, 0.0704], ["C", 0.8333, 0.3333, 0.0704], ["C", 0.0, 0.6667, 0.0704], ["C", 0.0, 0.1667, 0.0704], ["Si", 0.1667, 0.5, 0.1129], ["Si", 0.3333, 0.8333, 0.1129], ["Si", 0.1667, 1.0, 0.1129], ["Si", 0.3333, 0.3333, 0.1129], ["Si", 0.5, 0.6667, 0.1129], ["Si", 0.5, 0.1667, 0.1129], ["Si", 0.6667, 0.5, 0.1129], ["Si", 0.8333, 0.8333, 0.1129], ["Si", 0.6667, 1.0, 0.1129], ["Si", 0.8333, 0.3333, 0.1129], ["Si", 0.0, 0.6667, 0.1129], ["Si", 0.0, 0.1667, 0.1129], ["C", 0.1667, 0.6667, 0.127], ["C", 0.3333, 0.0, 0.127], ["C", 0.1667, 0.1667, 0.127], ["C", 0.3333, 0.5, 0.127], ["C", 0.5, 0.8333, 0.127], ["C", 0.5, 0.3333, 0.127], ["C", 0.6667, 0.6667, 0.127], ["C", 0.8333, 0.0, 0.127], ["C", 0.6667, 0.1667, 0.127], ["C", 0.8333, 0.5, 0.127], ["C", 0.0, 0.8333, 0.127], ["C", 0.0, 0.3333, 0.127], ["Si", 0.1667, 0.6667, 0.1693], ["Si", 0.3333, 0.0, 0.1693], ["Si", 0.1667, 0.1667, 0.1693], ["Si", 0.3333, 0.5, 0.1693], ["Si", 0.5, 0.8333, 0.1693], ["Si", 0.5, 0.3333, 0.1693], ["Si", 0.6667, 0.6667, 0.1693], ["Si", 0.8333, 0.0, 0.1693], ["Si", 0.6667, 0.1667, 0.1693], ["Si", 0.8333, 0.5, 0.1693], ["Si", 0.0, 0.8333, 0.1693], ["Si", 0.0, 0.3333, 0.1693], ["C", 1.0, 0.5, 0.1833], ["C", 0.1667, 0.8333, 0.1833], ["C", 0.0, 0.0, 0.1833], ["C", 0.1667, 0.3333, 0.1833], ["C", 0.3333, 0.6667, 0.1833], ["C", 0.3333, 0.1667, 0.1833], ["C", 0.5, 0.5, 0.1833], ["C", 0.6667, 0.8333, 0.1833], ["C", 0.5, 1.0, 0.1833], ["C", 0.6667, 0.3333, 0.1833], ["C", 0.8333, 0.6667, 0.1833], ["C", 0.8333, 0.1667, 0.1833], ["Si", 1.0, 0.5, 0.2258], ["Si", 0.1667, 0.8333, 0.2258], ["Si", 0.0, 0.0, 0.2258], ["Si", 0.1667, 0.3333, 0.2258], ["Si", 0.3333, 0.6667, 0.2258], ["Si", 0.3333, 0.1667, 0.2258], ["Si", 0.5, 0.5, 0.2258], ["Si", 0.6667, 0.8333, 0.2258], ["Si", 0.5, 1.0, 0.2258], ["Si", 0.6667, 0.3333, 0.2258], ["Si", 0.8333, 0.6667, 0.2258], ["Si", 0.8333, 0.1667, 0.2258], ["C", 0.1667, 0.6667, 0.2399], ["C", 0.3333, 0.0, 0.2399], ["C", 0.1667, 0.1667, 0.2399], ["C", 0.3333, 0.5, 0.2399], ["C", 0.5, 0.8333, 0.2399], ["C", 0.5, 0.3333, 0.2399], ["C", 0.6667, 0.6667, 0.2399], ["C", 0.8333, 0.0, 0.2399], ["C", 0.6667, 0.1667, 0.2399], ["C", 0.8333, 0.5, 0.2399], ["C", 0.0, 0.8333, 0.2399], ["C", 0.0, 0.3333, 0.2399], ["H", 0.1667, 0.6667, 0.2639], ["H", 0.3333, 0.0, 0.2639], ["H", 0.1667, 0.1667, 0.2639], ["H", 0.3333, 0.5, 0.2639], ["H", 0.5, 0.8333, 0.2639], ["H", 0.5, 0.3333, 0.2639], ["H", 0.6667, 0.6667, 0.2639], ["H", 0.8333, 0.0, 0.2639], ["H", 0.6667, 0.1667, 0.2639], ["H", 0.8333, 0.5, 0.2639], ["H", 0.0, 0.8333, 0.2639], ["H", 0.0, 0.3333, 0.2639], ["O", 0.368, 0.6785, 0.9623], ["O", 0.2633, 0.7827, 0.8809], ["Si", 0.9969, 0.6614, 0.9514], ["Hf", 0.6512, 0.4731, 0.6781], ["O", 0.4302, 0.0664, 0.7597], ["N", 0.376, 0.2051, 0.8028], ["Si", 0.2252, 0.4627, 0.7898], ["O", 0.568, 0.9021, 0.7037], ["Hf", 0.2068, 0.1997, 0.8305], ["Hf", 0.75, 0.0962, 0.6969], ["Hf", 0.6236, 0.7452, 0.8515], ["O", 0.9702, 0.6938, 0.82], ["Si", 0.527, 0.7283, 0.7794], ["O", 0.2042, 0.1212, 0.7508], ["O", 0.5527, 0.083, 0.81], ["N", 0.6885, 0.8479, 0.96], ["O", 0.858, 0.6668, 0.965], ["O", 0.4706, 0.319, 0.9114], ["O", 0.1477, 0.8078, 0.9627], ["O", 0.5678, 0.5991, 0.895], ["O", 0.1332, 0.1227, 0.698], ["Hf", 0.0761, 0.3177, 0.9191], ["O", 0.4534, 0.7678, 0.908], ["O", 0.812, 0.1824, 0.8309], ["Hf", 0.2896, 0.2882, 0.6789], ["Hf", 0.1112, 0.9512, 0.7198], ["Hf", 0.8421, 0.3972, 0.739], ["O", 0.1774, 0.1876, 0.9115], ["O", 0.295, 0.0275, 0.9146], ["O", 0.9884, 0.6438, 0.9162], ["O", 0.8992, 0.5974, 0.7613], ["N", 0.3348, 0.157, 0.6511], ["O", 0.9596, 0.8903, 0.7529], ["Hf", 0.5608, 0.4115, 0.8127], ["Si", 0.3195, 0.1839, 0.925], ["Hf", 0.4839, 0.6893, 0.6858], ["O", 0.6931, 0.2245, 0.7147], ["O", 0.8267, 0.162, 0.9655], ["O", 0.9844, 0.5782, 0.8626], ["Si", 0.84, 0.8104, 0.6656], ["O", 0.5838, 0.425, 0.7674], ["Hf", 0.99, 0.991, 0.8865], ["N", 0.8995, 0.3553, 0.9096], ["O", 0.4874, 0.4848, 0.6514], ["O", 0.1708, 0.0282, 0.8593], ["O", 0.455, 0.8137, 0.764], ["O", 0.6847, 0.8202, 0.6541], ["N", 0.7416, 0.4918, 0.8804], ["Si", 0.8526, 0.6231, 0.8512], ["O", 0.5058, 0.5116, 0.9632], ["O", 0.6009, 0.7967, 0.8115], ["O", 0.2269, 0.3897, 0.8216], ["Si", 0.3942, 0.0505, 0.7978], ["O", 0.6337, 0.6449, 0.7017], ["O", 0.8652, 0.8481, 0.9173], ["O", 0.8996, 0.0904, 0.9184], ["O", 0.8193, 0.1495, 0.6539], ["O", 0.1789, 0.8191, 0.7435], ["Si", 0.9039, 0.1039, 0.837], ["O", 0.9887, 0.0023, 0.9651], ["Hf", 0.1443, 0.8286, 0.8504], ["O", 0.6759, 0.3251, 0.9628], ["O", 0.2986, 0.7012, 0.7047], ["N", 0.8111, 0.6519, 0.6521], ["O", 0.0216, 0.5116, 0.6512], ["Si", 0.7172, 0.2216, 0.8084], ["Hf", 0.5283, 0.6703, 0.938], ["O", 0.9382, 0.7912, 0.8664], ["O", 0.4993, 0.0059, 0.9626], ["O", 0.8741, 0.0996, 0.7295], ["Si", 0.8984, 0.4996, 0.8944], ["Si", 0.3228, 0.6656, 0.8837], ["O", 0.1442, 0.3333, 0.7655], ["O", 0.9661, 0.9586, 0.6499], ["O", 0.7042, 0.6201, 0.8339], ["O", 0.4631, 0.3821, 0.8549], ["Hf", 0.4227, 0.2477, 0.7494], ["O", 0.7741, 0.5117, 0.7138], ["O", 0.3291, 0.1859, 0.9614], ["O", 0.4764, 0.0, 0.6511], ["O", 0.3221, 0.4826, 0.6973], ["O", 0.4595, 0.3219, 0.7069], ["O", 0.4115, 0.6685, 0.8545], ["O", 0.3198, 0.9938, 0.6997], ["O", 0.0017, 0.5219, 0.9654], ["Hf", 0.4042, 0.9273, 0.923], ["O", 0.032, 0.1837, 0.8631], ["O", 0.6664, 0.3388, 0.6504], ["O", 0.9047, 0.8267, 0.6998], ["O", 0.1524, 0.5658, 0.7889], ["O", 0.4011, 0.5579, 0.783], ["Hf", 0.0146, 0.1187, 0.7619], ["O", 0.654, 0.73, 0.7599], ["Si", 0.8525, 0.9517, 0.9425], ["Hf", 0.1526, 0.5121, 0.683], ["Hf", 0.7868, 0.6897, 0.7381], ["O", 0.5794, 0.0755, 0.9063], ["O", 0.7043, 0.3587, 0.8212], ["Hf", 0.0926, 0.711, 0.7832], ["O", 0.8041, 0.9498, 0.8571], ["O", 0.1896, 0.8577, 0.6504], ["O", 0.2192, 0.5085, 0.8989], ["O", 0.1626, 0.3428, 0.6518], ["O", 0.1468, 0.3429, 0.9609], ["O", 0.0091, 0.4296, 0.7153], ["O", 0.7928, 0.269, 0.776], ["Hf", 0.3877, 0.8795, 0.7299], ["Hf", 0.7267, 0.2133, 0.9349], ["N", 0.25, 0.893, 0.8096], ["Si", 0.3331, 0.0063, 0.6632], ["Si", 0.5613, 0.4429, 0.886], ["N", 0.0028, 0.0934, 0.8082], ["O", 0.3448, 0.6594, 0.6506]]}, "definitions": "The barrier for holes is the channel's valence edge less the insulator's, and that for electrons is the insulator's conduction edge less the channel's. By our own rule, the glass's valence edge passes over one filled level for every 20 anions, which in oxides usually puts it 0.2 to 0.7 eV under the highest, and with nitrogen can put it further. Its conduction edge passes over up to as many empty levels that are spread over fewer than ten atoms.", "run_times": ["r²SCAN and HSE06 on the channel's crystal (8 atoms): 8 s on 16 vCPUs (Intel Xeon).", "melt, quench and vibrations of the glass with PET-MAD, 6 runs (102 atoms): 2,027 to 3,447 s each on 4 vCPUs (AMD EPYC).", "r²SCAN relaxation of the glass in the DFT code, 6 runs (102 atoms): 190 to 937 s each on 16 vCPUs (AMD EPYC, Intel Xeon).", "levels of the glass in the DFT code, once with HSE06 and twice with dielectric-dependent PBE0, 6 runs (102 atoms): 334 to 642 s each on 16 vCPUs (AMD EPYC).", "melt and quench of the insulator on the channel with PET-MAD, 10 runs (281 atoms): 1,062 to 3,410 s each on 16 vCPUs (AMD EPYC, Intel Xeon).", "r²SCAN relaxation of the stack in the DFT code, 10 runs (377 atoms): 217 to 727 s each on 16 vCPUs (AMD EPYC, Intel Xeon)."]}